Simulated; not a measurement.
{"formula": "Nb2V3Mn", "space_group": "R-3m", "property": "magnetocrystalline anisotropy and orbital moments", "method": {"name": "r²SCAN with spin–orbit coupling, in the projected form, by second variation, summed by tetrahedra", "program": "dft", "known_error": "On 20 ferromagnetic metals in our tests, given their measured structures and orders, it had the measured easy direction for 16 and the anisotropy constant within a factor of two for 10, but another order can reverse its sign. r²SCAN has no unique form for spins that can tilt. On 60 random magnets with small cells, in the DFT code but with smearing, older PAW data and coarser k-meshes, the spin–orbit part in its multicollinear form, which we trust less, differed from the projected form's by a median of 21%, and had the other sign for 6. In the projected form, second variation came within 10% of self-consistent runs for 56 of the 58 of those that had both."}, "notes": ["The anisotropy is for 0 K, and includes the dipolar energy. We haven't tested the orbital moments against measurements."], "caution": "The crystal's structure or ground state is in some doubt; see the notes after the results.", "structure": {"cell": {"a": 5.044, "c": 11.937}, "sites": [["Nb", "6c", 0, 0, 0.3745], ["V", "9d", 0.5, 0, 0.5], ["Mn", "3a", 0, 0, 0]], "relaxed_in": "r²SCAN", "starting_structure": "a calculated one from the Alexandria database"}, "values": {"anisotropy_constant_MJ_per_m3": -0.21, "anisotropy_energy_meV_per_magnetic_atom": -0.12, "easy_plane_at_right_angles_to": "[−0.05 −0.09 1]", "direction_is_clear_of_the_k_point_error": true, "orbital_moments_μB": {"spins along [−0.05 −0.09 1]": {"V": -0.004}, "spins along a": {"V": -0.006}}}, "ground_state": {"method": "r²SCAN", "program": "dft", "energy_above_hull_meV_per_atom": 0, "magnetic_order": "antiferromagnetic", "kind_of_order_is_decided_in_this_method": false}, "notes_on_the_results": {"notes": ["In the calculated order, spins are opposed in 1/3 of the Mn–Mn pairs at 4.93 Å and in 2/3 at 5.04 Å. The real crystal's pattern can be another.", "Spin–orbit coupling is added to the collinear state by second variation. In r²SCAN the spin moments within atomic spheres are V ±0.26 and 0.00; Mn ±0.92 μB.", "The spins lie in the plane at right angles to [−0.05 −0.09 1]. Along [−0.05 −0.09 1] they cost 0.115 meV per magnetic atom more, so K = −0.211 MJ/m³, to within about 0.001 from the k-points and how they are summed. The order has less symmetry than the crystal, and this is for the domain whose spins are reversed by the shortest step along [1 2 −1] and kept by that along [211].", "In meV per magnetic atom, the energy along a less that along [−0.05 −0.09 1] is made of −0.111 from spin–orbit coupling in second variation with smearing, +0.001 from removing the smearing and −0.005 from the dipolar fields between the atoms (without a sample's shape). Half the change in each element's spin–orbit energy is Nb −0.089, V +0.015, Mn −0.037. That splits what two elements cause together equally between them, and would add up to the first part if second order were exact.", "Orbital moments are means over a site's atoms, projected on orthogonalised (Löwdin) atomic orbitals, in second variation, and positive where parallel to the atom's spin.", "The dipolar part is summed over the spin density of the run without spin–orbit coupling. It leaves out each atom's field on itself, taking an atom to be all the points that lie nearest to it. With touching spheres as the atoms, it would be −0.006 meV per magnetic atom, in place of −0.005.", "In its projected form, r²SCAN sees the spin density only along the direction that is being tested, so a tilt of the spins away from that direction has no exchange field.", "The finest k-mesh has 2,048 points. The directions' energies are summed on it by tetrahedra, which have no smearing but converge more slowly with the k-mesh. The density, the spin and orbital moments and the elements' shares have a Gaussian smearing of 0.1 eV. The PAW data and the cutoff, of 528 eV, are the defaults of the DFT code.", "The remaining notes are on the crystal's structure and ground state.", "The magnetic order is undecided, since the lowest states are too close to rank with confidence. DFT often gives a metal weak moments that the real one lacks, so this one's may not be real."]}, "run_times": {"this_property": ["r²SCAN single point (12 atoms, 256 k-points, spin-polarised): 39 s on 8 vCPUs (Intel Xeon).", "NumPy and SciPy, dipolar sum over the spin density: 5 s on 8 vCPUs (Intel Xeon).", "r²SCAN single point with force-theorem magnetic anisotropy, continued from the converged state (12 atoms, 256 k-points, 2,048-point k-mesh for the non-self-consistent bands, spin-polarised): 4.8 min on 8 vCPUs (Intel Xeon).", "Together these used 44 vCPU-minutes."]}}